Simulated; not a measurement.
{"formula": "Ag2SnSe2S", "space_group": "Cmc2_1", "property": "point defect", "of": {"defect": "N on Se's site"}, "method": {"name": "r²SCAN+rVV10 supercell at one k-point, searched from several starting structures in PBEsol, corrected for its size, and set against HSE06's band edges", "program": "VASP 6.6.1, with our DFT code for the band edges and the permittivity, and pydefect 0.10.1 for the correction", "known_error": "Twenty-four acceptors' levels were 0.26 eV from measured ones on average, and mostly too deep; formation energies were 0.5 eV off for Schottky and Frenkel pairs, nearly all in halides, and a like calculation of neutral oxygen vacancies was 0.8 eV off."}, "notes": ["Charges from +1 to −1 were calculated, in a supercell of 48 atoms whose images lie 10.0 Å apart. There, at one mean-value k-point, away from Γ, VASP relaxed nine defect structures with PBEsol, and then, with r²SCAN+rVV10, the best at each charge that the defect held. A relaxation stops, often at its first step in the second functional, once it is predicted to gain under 4 meV more in the first or 8 meV in the second, and that gain is counted. One that runs out of steps may have up to 50 meV left. The size correction (after Kumagai and Oba) uses a static permittivity of 10.4 to 13.2 by axis, from our DFT code's perturbation theory with r²SCAN. That functional gives this crystal a direct gap of only 0.35 eV, so the permittivity is a rough one, from a coarse k-mesh that avoids the points of high symmetry.", "N₂ is taken as no richer than at 1000 K and 1 bar, and all else is at 0 K.", "The remaining notes are on the crystal's structure and ground state.", "r²SCAN+rVV10 puts Cu's and Ag's filled d levels too high, so such a compound's gap is typically 0.6 to 1.1 eV too narrow, and can close."], "caution": "Some of these results are doubtful; see the notes after them.", "structure": {"cell": {"a": 12.493, "b": 7.324, "c": 6.826}, "sites": [["Ag", "8b", 0.1465, 0.1598, 0], ["Sn", "4a", 0, 0.3315, 0.4779], ["Se", "8b", 0.1699, 0.178, 0.3801], ["S", "4a", 0, 0.3517, 0.8466]], "relaxed_in": "r²SCAN+rVV10", "starting_structure": "a calculated one from the Alexandria database"}, "values": {"host_band_gap_eV": 0.81, "stable_charges": [0, -1], "further_charges_may_be_stable": true, "transition_levels": [{"charges": "0/-1", "above_valence_band_eV": 0.55, "below_conduction_band_eV": 0.26}], "formation_energy_with_fermi_level_at_valence_band_top_eV": {"0": 3.68, "-1": 4.22}, "formation_energy_with_fermi_level_in_mid_gap_eV": 3.68, "growth_for_these_energies": {"favours_the_defect": "most", "chemical_potentials_from_elements_at_0_K_eV": {"N": -1.03, "Se": -0.19}, "in_equilibrium_with": ["the phases into which the crystal would decompose, in its place", "N₂ gas at 1000 K and 1 bar", "solid SnSe₂ from the Materials Project", "solid Ag₈SnSe₆ from the Materials Project", "solid AgSnSe₂ from the Materials Project"]}, "unpaired_electrons": {"0": 1, "-1": 0}}, "ground_state": {"method": "r²SCAN+rVV10", "program": "our DFT code", "energy_above_hull_meV_per_atom": 39, "magnetic_order": "none"}, "notes_on_the_results": {"notes": ["Aligned by the mean electrostatic potential, HSE06's valence-band top lies 0.38 eV below r²SCAN+rVV10's, and its conduction-band bottom 0.22 eV above r²SCAN+rVV10's, whose gap is 0.22 eV with the supercell's settings. These values leave out spin–orbit coupling, which hardly changes the ground state's gap. Unless it is said below, a deep level stays put while those edges move, so its depth changes by that edge's shift.", "At a charge of −1, it has 1 Sn at 1.97 Å and 3 Ag at 2.16 to 2.21 Å, where Se had 1 Sn at 2.49 Å and 3 Ag at 2.61 to 2.71 Å, and lies 0.4 Å off the site, and one Ag atom has moved 0.9 Å towards the defect's site. At a charge of 0, with one unpaired electron and 44% of the atoms' spin on one N and one Ag, it has 1 Sn at 2.01 Å and 3 Ag at 2.14 to 2.21 Å, where Se had 1 Sn at 2.49 Å and 3 Ag at 2.61 to 2.71 Å, and lies 0.3 Å off the site, and 2 Ag atoms have moved 0.8 to 0.9 Å towards the defect's site. At a charge of +1, it has 1 Sn at 2.02 Å and 3 Ag at 2.12 to 2.17 Å, where Se had 1 Sn at 2.49 Å and 3 Ag at 2.61 to 2.71 Å, and lies 0.3 Å off the site, and 3 Ag atoms have moved 0.7 to 0.9 Å towards the defect's site.", "These energies put the crystal 39 meV per atom above its competing phases of other formulas, so it is taken as level with them, which narrows the chemical potentials' range or fixes them.", "The following capture's numbers are only for information, and aren't settled, since its level may in truth be shallow. At a charge of −1 the defect can capture a hole from the valence-band top, which frees 0.55 eV. The atoms then move, by 4.2 amu^½ Å in mass-weighted distance, and give 0.14 eV to phonons, so the emission peaks at 0.41 eV. Of that relaxation, 0.04 eV is the correction for the cell's size, mostly for the ions' polarisation beyond it. The motion and its forces are only those within the cell. By the forces that set off that motion, the phonons' mean energy is 31 meV, and so the Huang–Rhys factor is 4.4. That makes the band 0.16 eV wide at half its height in the cold, and 0.21 eV at 300 K. The two states' parabolas cross 0.30 eV up, which is the classical barrier to capture without light. Any error in HSE06's gap passes into these energies.", "These further numbers aren't settled. At a charge of 0 the search for a trapped hole found one that is bound by 0.39 eV, but only 20% of it lies on its leading atom. The distortion that traps the hole costs 0.13 eV, so that its light would peak at 0.30 eV.", "The energy at a charge of +1 turns on whether one of its orbitals shifts with a band edge from r²SCAN to HSE06, so neither that nor its levels are settled. Whether a charge more positive than 0 is stable isn't known, since that turns on an energy that this method can't give.", "These numbers aren't settled, and are only for information. With the Fermi level at the valence-band top, the formation energy came out at 3.61 eV at a charge of +1. Counted from the valence-band top, the runs put the level (+1/0) at 0.07 eV.", "The depth of the level (0/−1) is nearly all the valence-band top's move to HSE06's and the size correction, so it may in truth be shallow. Only the nearest neighbours are listed, so longer bonds may be left out."]}, "run_times": {"this_property": ["Our DFT code, r²SCAN single point, 2 runs (12 atoms): 26 s (36 k-points) and 39 s (120 k-points) on 4 vCPUs (Intel Xeon).", "Our DFT code, r²SCAN single point with band energies (12 atoms, 72 k-points, bands at 84 k-points): 13 s on 16 vCPUs (AMD EPYC).", "Our DFT code, r²SCAN single point with band energies, 2 runs (12 atoms): 22 s (64 k-points, bands at 4 k-points) and 36 s (72 k-points, bands at 8 k-points) on 4 vCPUs.", "Our DFT code, HSE06 single point with band energies, 2 runs (12 atoms, 60 k-points): 3.0 min (bands at 1 k-point) and 5.2 min (bands at 5 k-points) on 16 vCPUs (AMD EPYC).", "Our DFT code, HSE06 single point (12 atoms, 60 k-points): 1.9 min on 16 vCPUs (AMD EPYC).", "Our DFT code, r²SCAN DFPT permittivity and Born charges with their ground state (12 atoms, 36 k-points): 4.1 min on 16 vCPUs (AMD EPYC).", "Our DFT code, r²SCAN DFPT Γ-point phonons with their ground state (12 atoms, 36 k-points): 16 min on 16 vCPUs (AMD EPYC).", "pydefect, finite-size charge corrections, 15 runs: 2 to 4 s each on 4 vCPUs (Intel Xeon), summing to 41 s.", "Its runs, timed or not, include those on the perfect crystal, and any on an element, but not those behind its hull of competing phases."]}}